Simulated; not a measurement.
{"formula": "Y5Ru2Ga", "space_group": "I4/mcm", "property": "magnetic ground state among collinear orders", "method": {"name": "r²SCAN", "program": "dft", "known_error": "On metals with no moment on V to Ni or in an f shell in our tests, it told rightly whether a magnet has a net moment or is an antiferromagnet in 4 of 7, gave moments to 7 of 18 that have no magnetic order, and made weak magnets' moments several times too large. Its competing phases and elements may have used any of our builds. Put on one zero, their energies agreed within 0.13 meV per atom in nine of ten, but about one magnetic run in fifty ended in another state."}, "notes": ["The polarisation is averaged over about 0.1 eV.", "This is the lowest state found from seven collinear starts."], "caution": "Some of these results are doubtful; see the notes after them.", "values": {"magnetic_order": "ferromagnetic", "kind_of_order_is_decided_in_this_method": false, "net_moment_μB_per_formula_unit": 0.29, "magnetisation_T": 0.017, "spin_polarisation_at_fermi_level_percent": 1}, "structure": {"cell": {"a": 7.612, "c": 13.48}, "sites": [["Y", "4c", 0, 0, 0], ["Y", "16l", 0.1644, 0.6644, 0.1369], ["Ru", "8h", 0.3637, 0.8637, 0], ["Ga", "4a", 0, 0, 0.25]], "relaxed_in": "r²SCAN", "starting_structure": "a calculated one from the Alexandria database"}, "ground_state": {"method": "r²SCAN", "program": "dft", "energy_above_hull_meV_per_atom": 29}, "notes_on_the_results": {"notes": ["Its moments are too faint for the states to be ranked, so the kind of order isn't decided.", "The moment lies between the atoms. DFT often gives a metal weak moments that the real one lacks, so this one's may not be real."]}}